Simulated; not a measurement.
{"formula": "FeS2", "space_group": "Pa-3", "property": "phonon spectrum", "method": {"name": "harmonic phonons by finite displacements in r²SCAN", "program": "The DFT code for the forces and phonopy 4.13 for the interpolation, with our own scripts for the force constants and sums", "known_error": "In our tests of r²SCAN on insulators without moments, the highest optical frequency at Γ, without any longitudinal shift, was typically 1.3% from the measured one (91 crystals) and the entropy at 298 K 1.2% (62), with nine in ten within about 6 and 4%, but one soft polar mode was 30% too low."}, "notes": ["The force constants are from frozen waves at 4 distinct wavevectors, on a superlattice that is at least 10 Å across.", "The LO–TO splitting is from Born charges and ε∞ found by perturbation theory with r²SCAN.", "The sums over the modes are given whether or not the crystal survives to each temperature, and leave out anharmonicity and thermal expansion.", "An instability between the calculated wavevectors could be missed, as could a weak one to a uniform strain.", "The Debye temperature is that of a Debye spectrum with the same mean frequency, and can lie far from the usual one, which rests on the sound waves.", "The dispersion's lines are in the reciprocal axes of the conventional cell, and run from Γ up to the wave that doubles the primitive cell. A point with * is interpolated, which is least sure for the lowest branches, and can make a real mode imaginary. At ζ = 0 the longitudinal modes have their shift for that direction.", "The remaining notes are on the crystal's structure and ground state.", "A real form can lie above another if it is made at high pressure or temperature. DFT can also misrank two forms, as r²SCAN puts rutile above anatase, and hcp Co above bcc."], "structure": {"cell": {"a": 5.403}, "sites": [["Fe", "4a", 0, 0, 0], ["S", "8c", 0.385, 0.385, 0.385]], "relaxed_in": "r²SCAN", "starting_structure": "a measured one from the Crystallography Open Database"}, "values": {"has_imaginary_modes": false, "highest_frequency_cm-1": 461, "optical_frequencies_at_gamma_cm-1": [219, 221, 221, 221, 247, 247, 288, 288, 288, 342, 347, 347, 352, 352, 352, 355, 355, 355, 369, 369, 377, 377, 377, 384, 384, 384, 396, 402, 402, 402, 448, 448, 448], "frequencies_at_zone_boundary_cm-1": {"X": [142, 142, 147, 147, 235, 235, 260, 260, 265, 265, 287, 287, 309, 309, 319, 319, 335, 335, 347, 347, 363, 363, 367, 367, 384, 384, 390, 390, 406, 406, 418, 418, 435, 435, 455, 455], "M": [202, 202, 202, 202, 231, 231, 231, 231, 275, 275, 275, 275, 302, 302, 302, 302, 337, 337, 337, 337, 359, 359, 359, 359, 382, 382, 382, 382, 414, 414, 414, 414, 455, 455, 455, 455], "R": [238, 238, 238, 238, 239, 239, 239, 239, 261, 261, 261, 261, 298, 298, 298, 298, 308, 308, 308, 308, 384, 384, 384, 384, 388, 388, 388, 388, 391, 391, 391, 391, 461, 461, 461, 461]}, "dispersion_cm-1": {"(ζ, 0, 0)": {"ζ = 0": [0, 0, 0, 219, 221, 221, 222, 247, 247, 288, 288, 289, 342, 347, 347, 352, 352, 353, 355, 355, 355, 369, 369, 377, 377, 378, 384, 384, 384, 396, 402, 402, 440, 448, 448, 448], "ζ = 1/4*": [75, 75, 133, 199, 205, 234, 245, 251, 257, 280, 280, 285, 330, 335, 335, 337, 345, 346, 350, 351, 361, 363, 363, 365, 374, 374, 391, 394, 399, 407, 410, 417, 433, 440, 451, 451], "ζ = 1/2": [142, 142, 147, 147, 235, 235, 260, 260, 265, 265, 287, 287, 309, 309, 319, 319, 335, 335, 347, 347, 363, 363, 367, 367, 384, 384, 390, 390, 406, 406, 418, 418, 435, 435, 455, 455]}, "(ζ, ζ, 0)": {"ζ = 0": [0, 0, 0, 219, 221, 221, 222, 247, 247, 288, 288, 289, 342, 347, 347, 352, 352, 353, 355, 355, 355, 369, 369, 377, 377, 378, 384, 384, 384, 396, 402, 402, 440, 448, 448, 448], "ζ = 1/4*": [107, 131, 165, 213, 214, 225, 234, 250, 268, 275, 278, 282, 314, 315, 328, 332, 338, 340, 349, 355, 356, 357, 365, 368, 374, 374, 388, 394, 404, 409, 415, 425, 434, 444, 452, 454], "ζ = 1/2": [202, 202, 202, 202, 231, 231, 231, 231, 275, 275, 275, 275, 302, 302, 302, 302, 337, 337, 337, 337, 359, 359, 359, 359, 382, 382, 382, 382, 414, 414, 414, 414, 455, 455, 455, 455]}, "(ζ, ζ, ζ)": {"ζ = 0": [0, 0, 0, 219, 221, 221, 222, 247, 247, 288, 288, 289, 342, 347, 347, 352, 352, 353, 355, 355, 355, 369, 369, 377, 377, 378, 384, 384, 384, 396, 402, 402, 440, 448, 448, 448], "ζ = 1/4*": [148, 148, 192, 219, 234, 234, 238, 243, 243, 278, 278, 281, 299, 315, 315, 317, 332, 332, 341, 341, 356, 367, 367, 373, 380, 380, 392, 392, 408, 409, 409, 422, 443, 451, 451, 455], "ζ = 1/2": [238, 238, 238, 238, 239, 239, 239, 239, 261, 261, 261, 261, 298, 298, 298, 298, 308, 308, 308, 308, 384, 384, 384, 384, 388, 388, 388, 388, 391, 391, 391, 391, 461, 461, 461, 461]}}, "density_of_states": {"bin_width_cm-1": 25, "percent_of_modes": [0, 0, 0, 0, 1, 1, 2, 3, 4, 8, 7, 9, 7, 10, 12, 12, 11, 4, 7]}, "mean_frequency_cm-1": 327, "mean_frequency_by_element_cm-1": {"Fe": 286, "S": 348}, "debye_temperature_of_the_mean_frequency_K": 627, "widest_gap_cm-1": 0, "zero_point_energy_meV_per_atom": 60.8, "vibrational_free_energy_meV_per_atom": {"50 K": 61, "100 K": 60, "200 K": 54, "298 K": 40, "600 K": -40, "1000 K": -203}, "vibrational_entropy_J_per_K_mol_atoms": {"50 K": 0.3, "100 K": 2.2, "200 K": 9.9, "298 K": 17.2, "600 K": 32.7, "1000 K": 45.0}, "isochoric_heat_capacity_J_per_K_mol_atoms": {"50 K": 0.9, "100 K": 6.1, "200 K": 16.0, "298 K": 20.2, "600 K": 23.6, "1000 K": 24.5}, "isochoric_specific_heat_at_298_K_J_per_g_K": 0.505, "mean_on_site_force_constant_N_per_m": {"Fe": 289, "S": 240}, "rms_displacement_along_one_axis_at_298_K_Å": {"Fe": 0.05, "S": 0.055}, "rms_displacement_along_one_axis_at_0_K_Å": {"Fe": 0.034, "S": 0.041}}, "measured": ["The measured heat capacity is 20.73 J/(K·mol of atoms), at 298.15 K, from a thermochemical table (quoted by the CRC Handbook of Chemistry and Physics, 2000).", "The measured standard entropy is 17.63 J/(K·mol of atoms), at 298.15 K, from a thermochemical table (quoted by the CRC Handbook of Chemistry and Physics, 2000).", "The measured highest Raman-active phonon that isn't an LO mode is 430 cm⁻¹, by Raman scattering, on a film (Wang et al., Scientific Reports, 2016).", "A measured heat capacity is at constant pressure, and so tends to lie above one at constant volume. It also includes any share of the spins and of the conduction electrons.", "A measured entropy includes any share of the spins and of the conduction electrons, and what expansion adds, which a value at a fixed volume leaves out.", "A measured frequency includes anharmonicity, which a harmonic one leaves out, and a mode that the measurement doesn't see can lie higher.", "Measured: Debye temperature 645 K (from Debye-type fit to thermal expansion).", "Measured: Debye temperature 630 K (representative value).", "Measured: Debye temperature 645 K (pyrite, calorimetric).", "Measured: heat capacity 62.12 J/(mol K) (pyrite, 298 K).", "Measured: heat capacity 62.17 J/(mol K) (298 K).", "Measured: heat capacity 62.2 J/(mol K) (pyrite, 298 K).", "Measured: highest zone-centre phonon 430 cm⁻¹ (pyrite, cubic, single crystal, 300 K, micro-Raman).", "Measured: standard entropy 52.93 J/(mol K) (298 K).", "Measured: standard entropy 52.9 J/(mol K) (pyrite, 298 K)."], "ground_state": {"method": "r²SCAN", "program": "dft", "energy_above_hull_meV_per_atom": 11, "magnetic_order": "none"}, "notes_on_the_results": {"notes": ["The optical frequencies at Γ are without the shift of the longitudinal modes, which takes none above the highest.", "The zone's boundary is listed only where a wave doubles the cell. The softest mode there has 50% of its kinetic energy on S and 50% on Fe, and moves the atoms mostly across the wavevector.", "The spectrum has no gap wider than 6 cm⁻¹.", "The remaining notes are on the crystal's structure and ground state.", "The crystal lies 11 meV per atom above another structure of this formula, a measured one (COD 9013067) in space group Pnnm.", "At its size, the gap in r²SCAN is typically 20 to 40% too narrow, by our tests, and can be under half the real one."]}, "run_times": {"this_property": ["r²SCAN single point (12 atoms, 432 k-points): 14 s on 4 vCPUs (AMD EPYC).", "r²SCAN single point, 16 runs: from 20 s (12 atoms, 432 k-points) to 58 s (24 atoms, 216 k-points) on 16 vCPUs (AMD EPYC), summing to 11 min.", "r²SCAN DFPT permittivity and Born charges with their ground state (12 atoms, 128 k-points, further k-points of its own for the field's response): 75 s on 4 vCPUs (AMD EPYC 7R43).", "phonopy, phonon spectrum and thermal properties from given force constants (12 atoms): 2 s on 4 vCPUs (AMD EPYC).", "phonopy, phonon density of states from given force constants (12 atoms): 2 s on 4 vCPUs (AMD EPYC).", "phonopy, phonon dispersion from given force constants (12 atoms): 2 s on 4 vCPUs (AMD EPYC).", "Together these used 3.0 vCPU-hours."]}}